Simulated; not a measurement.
{"property": "formation energy and charge levels of a defect in a 2D semiconductor or insulator", "host": "monolayer WS₂ (2H)", "formula": "WS2", "defect": "a vacancy on a site of W beside an adatom of H", "symbol": "v_W–H_ad", "series": ["Atoms on a site of W, beside an adatom of H, in monolayer WS₂, with what is put in changing", "Monolayers with a vacancy on the site of a cation beside H as an adatom, with the host changing"], "method": "Plane-wave PAW DFT in our DFT code, on a free-standing monolayer that repeats only in its plane, with no symmetry and no vibrations. r²SCAN+rVV10 made 124 rough relaxations in a cell of 48 sites at one k-point, from different sites, remade bonds, random moves and net spins, and from the lowest neutral shapes among 120 relaxations in the learned potential PET-MAD and in another. r²SCAN+rVV10 relaxed the lowest few at each charge in the main cell of 108 sites at Γ, and HSE06, which has no dispersion here, relaxed the lowest few of those, and each charge's shape at the next. r²SCAN+rVV10 also tried HSE06's lowest. rev-vdW-DF2 relaxed only r²SCAN+rVV10's lowest, or failing that HSE06's. Each of these three functionals has its own lattice, which is held. Forces were brought under 0.025 eV/Å. The charges from −2 to +2 were tried. The screened hybrid is a single point on HSE06's structure. It is r²SCAN with a share of exact exchange that follows the sheet's calculated screening, from 7% at short range to 100% at long range. Spin–orbit coupling is only in the values that name it, which are single points with any moment along the normal. Each listed charge's lowest state in the main cell was tested by our DFT code's search for lower electronic states. A charged cell is corrected to a lone defect by our own form of the dielectric-slab correction (after Komsa and others, Phys. Rev. X 4, 031044), with r²SCAN+rVV10's static polarisabilities and the far atoms' potentials.", "lab_check_and_known_error": "This kind missed its lab check for levels, sites and ionisation energies, and passed it for the type of doping. The levels were measured by tunnelling in Mo and W dichalcogenides on substrates, while these sheets are free, and are themselves uncertain by 0.1 to 0.35 eV. With spin–orbit shifts added, HSE06's one-electron levels missed 21 measured depths by 0.30 eV on average (14% of the gap, against a mark of 10%), mostly by being shallower, and ordered 87% of clearly different pairs rightly. Its charge transition levels missed 12 by 0.29 eV (15%), the screened hybrid's by 0.27 (14%), and both ordered only 55% rightly. HSE06 had the measured type of doping in 24 of 26 cases, and the site, shape or spin in 10 of 14, some of them measured on thicker crystals, and two hosts' ionisation energies missed by 3% on average. Before doubtful measurements were set aside those were 25 of 29, 10 of 15 and, for three hosts, 6%. No formation energy was checked against a measurement. In r²SCAN+rVV10, and mostly in Mo and W dichalcogenides, a cell about twice as large moved formation energies and levels by 0.02 eV on average (under 1% of the mean energy or gap), though a shallow carrier's can move by 0.2. In that functional VASP repeated 49 formation energies to 0.02 eV on average (0.7% of their mean size), and 99 levels to under 0.01 eV (0.3% of the gap). In 59 cases from across this kind, a search with three times the starts found an HSE06 state that was over 0.1 eV lower (4% of a typical gap) at 10 of 195 charges, by up to 0.85 eV, though at none in a Mo or W dichalcogenide.", "definitions": "A defect counts as named while its guests stay near their sites and no other atom leaves its own by most of a bond. Other defects of the same atoms, such as swaps, weren't searched in full. Charge transition levels are thermodynamic, between the lowest shapes and spins found at each charge, and include the weakly screened energy of charging a sheet in vacuum. Of the band gaps, only the screened hybrid's and G₀W₀'s have that energy too, so a level just beyond another method's edge (a negative depth) can be inside a free sheet's gap. The screened hybrid's depths can be a few tenths of an eV too large, as its gap is mostly wider than G₀W₀'s and lacks spin–orbit coupling. A substrate or a dielectric would narrow the gap, and make donors and acceptors shallower. A carrier spreads over the cell if its mean weight on the outer half of the atoms is over 60% of that on all. A charge that is only such a carrier isn't counted, and a method that doesn't hold a charge has no value for its levels. A defect that is positive at mid-gap acts as a donor, and one that is negative as an acceptor, while a neutral one may still be a deep trap. There two charges are given where a level lies within 0.1 eV, and a neutral defect's spread carrier counts as given up. The screening length is 2π times the in-plane polarisability. One-electron levels are Kohn–Sham eigenvalues above that method's valence band, aligned by the far atoms with no charge correction. They're among the ten bands on either side of the last filled one, less those that spread over the cell. Without spin or spin–orbit coupling each holds two electrons. HSE06's solid reservoirs have r²SCAN+rVV10's cells, which are scaled to its own minimum unless they hold layers, chains or molecules. In a limit that is rich in one of the host's elements, the monolayer sets the other's, and no further compound is considered. A method in which the monolayer is unstable against its elements has no such limits. Heights count from the bent sheet, and nearest atoms are in Å from the defect's middle, with z along the normal. Moments are Hirshfeld's. A small v is a vacancy.", "notes": ["v_W–H_ad(-1) is counted, in r²SCAN+rVV10 and the runs that start from it, with a net spin of 2 μB (but nearer 0 with spin–orbit coupling, where it's free).", "v_W–H_ad(-1) has another spin within 0.05 eV in HSE06, so its spin is undecided.", "v_W–H_ad(-1) has opposed moments in HSE06, which favours them, so it may be a broken-symmetry stand-in for the true spin state. Its largest moment is 0.2 μB there, and 0.3 in r²SCAN+rVV10.", "In r²SCAN+rVV10 the level to the charge +2 lies well inside the valence band, and isn't listed."], "host_values": {"lattice_constants_Å": {"HSE06": [3.159], "r²SCAN+rVV10": [3.17], "rev-vdW-DF2": [3.173]}, "bonds_in_HSE06_Å": {"W–S": [2.4]}, "band_gap_eV": {"HSE06": 2.36, "screened hybrid": 2.93, "r²SCAN+rVV10": 1.97, "rev-vdW-DF2": 1.86, "r²SCAN+rVV10 with spin–orbit coupling": 1.71, "G₀W₀ from r²SCAN, on HSE06's structure": 2.7}, "valence_band_from_the_vacuum_eV": {"HSE06": -6.11, "screened hybrid": -6.43, "r²SCAN+rVV10": -5.95, "rev-vdW-DF2": -5.93, "r²SCAN+rVV10 with spin–orbit coupling": -5.72}, "static_screening_length_in_r²SCAN+rVV10_Å": 37.7, "formation_energy_eV_per_formula_unit": {"HSE06": -2.74, "r²SCAN+rVV10": -2.55, "rev-vdW-DF2": -2.49}}, "formation_energy_when_neutral_eV": {"from H₂ gas and bcc W": {"HSE06": 6.88, "r²SCAN+rVV10": 6.3, "rev-vdW-DF2": 6.11}, "on the two limits": "They are lower bounds, since a guest's own compounds with the host's elements may form first, which can raise them by several eV.", "W-rich, with H from H₂ gas": {"HSE06": 6.88, "r²SCAN+rVV10": 6.3, "rev-vdW-DF2": 6.11}, "S-rich, with H from H₂ gas": {"HSE06": 4.13, "r²SCAN+rVV10": 3.75, "rev-vdW-DF2": 3.62}}, "energy_to_part_it_into_its_two_neutral_defects_eV": {"HSE06": 2.5, "r²SCAN+rVV10": 2.35, "rev-vdW-DF2": 2.24}, "charge_with_the_Fermi_level_at_mid_gap": {"HSE06": "0", "screened hybrid": "0", "r²SCAN+rVV10": "0", "rev-vdW-DF2": "0"}, "charges_stable_within_the_gap": {"HSE06": [1, 0, -1], "screened hybrid": [1, 0, -1, -2]}, "charge_transition_levels": [{"transition": "(+1/0)", "from_the_vacuum_eV": {"HSE06": -5.81, "screened hybrid": -5.82, "r²SCAN+rVV10": -5.79, "rev-vdW-DF2": -5.79, "r²SCAN+rVV10 with spin–orbit coupling": -5.78}, "above_the_valence_band_eV": {"HSE06": 0.3, "screened hybrid": 0.61, "r²SCAN+rVV10": 0.17, "rev-vdW-DF2": 0.14, "r²SCAN+rVV10 with spin–orbit coupling": -0.06}, "below_the_conduction_band_eV": {"HSE06": 2.06, "screened hybrid": 2.32, "r²SCAN+rVV10": 1.81, "rev-vdW-DF2": 1.73, "r²SCAN+rVV10 with spin–orbit coupling": 1.77}}, {"transition": "(0/-1)", "caution": "Some of these results are doubtful; see the notes after them.", "from_the_vacuum_eV": {"HSE06": -4.79, "screened hybrid": -4.81, "r²SCAN+rVV10": -4.8, "rev-vdW-DF2": -4.82, "r²SCAN+rVV10 with spin–orbit coupling": -4.77}, "above_the_valence_band_eV": {"HSE06": 1.32, "screened hybrid": 1.62, "r²SCAN+rVV10": 1.15, "rev-vdW-DF2": 1.11, "r²SCAN+rVV10 with spin–orbit coupling": 0.95}, "below_the_conduction_band_eV": {"HSE06": 1.04, "screened hybrid": 1.31, "r²SCAN+rVV10": 0.82, "rev-vdW-DF2": 0.76, "r²SCAN+rVV10 with spin–orbit coupling": 0.76}, "notes_on_the_results": {"caution": ["At the charge -1, r²SCAN+rVV10 has another shape or spin than HSE06, and rev-vdW-DF2 starts from that."]}}, {"transition": "(-1/-2)", "caution": "Some of these results are doubtful; see the notes after them.", "from_the_vacuum_eV": {"HSE06": -3.75, "screened hybrid": -3.77, "r²SCAN+rVV10": -3.78, "rev-vdW-DF2": -3.86, "r²SCAN+rVV10 with spin–orbit coupling": -3.78}, "above_the_valence_band_eV": {"HSE06": 2.36, "screened hybrid": 2.66, "r²SCAN+rVV10": 2.17, "rev-vdW-DF2": 2.07, "r²SCAN+rVV10 with spin–orbit coupling": 1.94}, "below_the_conduction_band_eV": {"HSE06": 0.0, "screened hybrid": 0.27, "r²SCAN+rVV10": -0.2, "rev-vdW-DF2": -0.2, "r²SCAN+rVV10 with spin–orbit coupling": -0.23}, "notes_on_the_results": {"caution": ["At the charge -1, r²SCAN+rVV10 has another shape or spin than HSE06, and rev-vdW-DF2 starts from that."]}}], "agreement_of_the_methods": "HSE06, r²SCAN+rVV10 and rev-vdW-DF2 agree on the sign of the formation energy from the elements, and span 0.77 eV, or 11% of the largest. HSE06, screened hybrid, r²SCAN+rVV10 and rev-vdW-DF2 agree on its charge at mid-gap. From the vacuum, the 4 functionals' (+1/0) levels span 0.03 eV, or 1% of HSE06's gap. From the vacuum, the 4 functionals' (0/-1) levels span 0.03 eV, or 1% of HSE06's gap. From the vacuum, the 4 functionals' (-1/-2) levels span 0.11 eV, or 5% of HSE06's gap.", "states": [{"charge": 1, "method": "HSE06", "net_spin_μB": 0, "structure": "One H lies 1.13 Å beyond the sheet's outer plane of atoms, leaning from its nearest atom, with 1 S at 1.35 Å. A site of W is empty, and around it S–S is 2.95, 3.10 (×2), 3.17 (×2), 3.27, 3.29 (×2) and 3.40 Å, against 3.12 and 3.16 Å in the perfect sheet.", "Bader_charges_e": ["H +0.03"], "one_electron_levels_in_the_gap_eV": {"HSE06": ["0.87: empty, 58% on W, 42% on S", "0.99: empty, 55% on W, 44% on S", "1.46: empty, 55% on W, 45% on S"], "r²SCAN+rVV10 with spin–orbit coupling": ["0.31 (×2): empty", "0.50 (×2): empty", "0.82 (×2): empty"]}, "charge_correction_eV": 0.77, "nearest_atoms": ["H -1.22 -0.71 2.78", "S -0.44 -0.26 1.77", "S -0.22 -0.13 -1.16", "S 2.84 -0.25 1.49", "S 1.21 2.58 1.49", "S 1.22 2.66 -1.61", "S 2.92 -0.28 -1.61", "S -3.59 -0.22 1.65", "S -1.98 -3.01 1.65", "W -1.99 0.67 0.12", "W -0.41 -2.06 0.12", "W 2.75 3.50 -0.08", "W 4.41 0.63 -0.08", "W -0.32 3.51 0.02", "W 2.88 -2.03 0.03", "S -1.92 2.55 1.60", "S 1.25 -2.94 1.60"], "next_states_found": [{"higher_by_eV": {"HSE06": 0.03}, "net_spin_μB": 0, "structure": "One H lies 1.54 Å along the normal and 0.80 Å sideways from a site of W, with 1 S at 1.36 Å. From it, that site's other neighbours are 5 S at 2.41 (×2), 2.92 and 4.03 (×2) Å."}, {"higher_by_eV": {"HSE06": 0.28}, "net_spin_μB": 2, "structure": "One H lies 1.12 Å beyond the sheet's outer plane of atoms, leaning from its nearest atom, with 1 S at 1.35 Å. A site of W is empty, and around it S–S is 2.94 (×2), 3.08 (×2), 3.20 (×2), 3.23, 3.26 and 3.31 Å, against 3.12 and 3.16 Å in the perfect sheet."}]}, {"charge": 0, "method": "HSE06", "net_spin_μB": 1, "structure": "One H lies 1.11 Å beyond the sheet's outer plane of atoms, leaning from its nearest atom, with 1 S at 1.35 Å. A site of W is empty, and around it S–S is 2.92, 3.10, 3.12 (×2), 3.19, 3.28, 3.31, 3.33 and 3.40 Å, against 3.12 and 3.16 Å in the perfect sheet.", "largest_moments_μB": ["W 0.33", "W 0.17", "W 0.14", "S 0.08", "S 0.06", "W 0.06"], "Bader_charges_e": ["H +0.01"], "one_electron_levels_in_the_gap_eV": {"HSE06": ["0.06: up, filled, 90% on S, 10% on W", "0.47: up, filled, 57% on W, 43% on S", "1.17: up, empty, 53% on W, 46% on S", "1.52: up, empty, 55% on W, 45% on S", "0.15: down, filled, 90% on S, 10% on W", "1.19: down, empty, 57% on W, 43% on S", "1.23: down, empty, 58% on W, 42% on S", "1.76: down, empty, 55% on W, 45% on S"], "r²SCAN+rVV10 with spin–orbit coupling": ["0.05: filled", "0.27: filled", "0.57: empty", "0.61: empty", "0.73: empty", "0.91: empty", "1.09: empty"]}, "nearest_atoms": ["H -1.21 -0.70 2.75", "S -0.42 -0.25 1.74", "S -0.23 -0.12 -1.17", "S 1.19 2.62 1.50", "S 2.85 -0.26 1.54", "S 2.87 -0.27 -1.56", "S 1.21 2.70 -1.62", "S -1.99 -3.00 1.64", "S -3.59 -0.22 1.63", "W -0.39 -2.08 0.12", "W -1.99 0.65 0.09", "W 4.38 0.60 -0.04", "W 2.83 -2.06 0.04", "W 2.73 3.52 -0.07", "W -0.34 3.52 0.01", "S -1.91 2.54 1.58", "S 1.25 -2.97 1.61"], "next_states_found": [{"higher_by_eV": {"HSE06": 0.02}, "net_spin_μB": 1, "structure": "One H lies 1.49 Å along the normal and 0.75 Å sideways from a site of W, with 1 S at 1.36 Å. From it, that site's other neighbours are 5 S at 2.39, 2.41, 2.90, 3.87 and 4.03 Å."}, {"higher_by_eV": {"HSE06": 0.34}, "net_spin_μB": 3, "structure": "One H lies 1.11 Å beyond the sheet's outer plane of atoms, leaning from its nearest atom, with 1 S at 1.35 Å. A site of W is empty, and around it S–S is 2.96 (×2), 3.04, 3.10 (×2), 3.17, 3.20, 3.23 and 3.28 Å, against 3.12 and 3.16 Å in the perfect sheet."}]}, {"charge": -1, "method": "HSE06", "net_spin_μB": 0, "structure": "One H lies 1.08 Å beyond the sheet's outer plane of atoms, leaning from its nearest atom, with 1 S at 1.35 Å. A site of W is empty, and around it S–S is 2.91, 3.11 (×2), 3.15 (×2), 3.27 (×2), 3.36 and 3.40 Å, against 3.12 and 3.16 Å in the perfect sheet.", "largest_moments_μB": ["W 0.24", "W -0.24", "W 0.23", "W -0.23", "W -0.05", "W 0.05"], "Bader_charges_e": ["H -0.01"], "one_electron_levels_in_the_gap_eV": {"HSE06": ["0.28: up, filled, 92% on S, 8% on W", "0.70: up, filled, 54% on W, 45% on S", "1.47: up, empty, 57% on W, 43% on S", "1.84: up, empty, 55% on W, 44% on S", "0.28: down, filled, 92% on S, 8% on W", "0.70: down, filled, 54% on W, 45% on S", "1.47: down, empty, 57% on W, 43% on S", "1.84: down, empty, 55% on W, 44% on S"], "r²SCAN+rVV10 with spin–orbit coupling": ["0.20 (×2): filled", "0.54 (×2): filled", "0.87 (×2): empty", "1.18 (×2): empty"]}, "charge_correction_eV": 0.78, "nearest_atoms": ["H -1.18 -0.68 2.70", "S -0.41 -0.24 1.69", "S -0.25 -0.14 -1.22", "S 2.86 -0.29 1.54", "S 1.17 2.62 1.54", "S 1.18 2.64 -1.57", "S 2.88 -0.30 -1.57", "S -2.00 -3.00 1.61", "S -3.60 -0.23 1.61", "W -2.00 0.68 0.08", "W -0.41 -2.08 0.08", "W 4.37 0.56 -0.03", "W 2.67 3.50 -0.03", "W -0.40 3.48 0.02", "W 2.81 -2.09 0.02", "S -1.97 2.54 1.59", "S 1.22 -2.97 1.59"], "next_states_found": [{"higher_by_eV": {"HSE06": 0.01}, "net_spin_μB": 2, "structure": "One H lies 1.06 Å beyond the sheet's outer plane of atoms, leaning from its nearest atom, with 1 S at 1.35 Å. A site of W is empty, and around it S–S is 2.97, 3.10 (×2), 3.16 (×2), 3.24 (×2), 3.33 and 3.39 Å, against 3.12 and 3.16 Å in the perfect sheet."}, {"higher_by_eV": {"HSE06": 0.09}, "net_spin_μB": 0, "structure": "One H lies 1.45 Å along the normal and 0.73 Å sideways from a site of W, with 1 S at 1.36 Å. From it, that site's other neighbours are 5 S at 2.39 (×2), 2.87, 3.76 and 4.00 Å."}]}, {"charge": -2, "method": "HSE06", "net_spin_μB": 1, "structure": "One H lies 1.05 Å beyond the sheet's outer plane of atoms, leaning from its nearest atom, with 1 S at 1.35 Å. A site of W is empty, and around it S–S is 2.92, 3.09 (×2), 3.13, 3.15, 3.23 (×2), 3.36 and 3.39 Å, against 3.12 and 3.16 Å in the perfect sheet.", "largest_moments_μB": ["S 0.28", "W 0.25", "W 0.21", "W 0.06"], "Bader_charges_e": ["H -0.03"], "one_electron_levels_in_the_gap_eV": {"HSE06": ["0.00: up, filled, 83% on S, 16% on W", "0.46: up, filled, 93% on S, 7% on W", "0.89: up, filled, 58% on W, 42% on S", "0.96: up, filled, 54% on W, 46% on S", "1.92: up, empty, 55% on W, 45% on S", "0.02: down, filled, 81% on S, 18% on W", "0.46: down, filled, 93% on S, 7% on W", "1.01: down, filled, 60% on W, 40% on S", "1.79: down, empty, 50% on W, 49% on S", "2.02: down, empty, 56% on W, 44% on S"], "r²SCAN+rVV10 with spin–orbit coupling": ["0.35 (×2): filled", "0.64: filled", "0.76: filled", "0.81: filled", "1.17: empty", "1.32: empty", "1.40: empty"]}, "charge_correction_eV": 3.15, "nearest_atoms": ["H -1.17 -0.68 2.65", "S -0.39 -0.22 1.65", "S -0.27 -0.15 -1.27", "S 1.16 2.61 1.53", "S 2.84 -0.30 1.54", "S 2.85 -0.31 -1.55", "S 1.16 2.64 -1.57", "S -1.99 -2.99 1.59", "S -3.59 -0.23 1.59", "W -2.01 0.68 0.05", "W -0.40 -2.09 0.06", "W 4.35 0.54 -0.01", "W 2.65 3.50 -0.02", "W 2.78 -2.11 0.02", "W -0.43 3.47 0.01", "S -1.98 2.53 1.58", "S 1.21 -2.99 1.59"], "next_states_found": [{"higher_by_eV": {"HSE06": 0.17}, "net_spin_μB": 3, "structure": "One H lies 1.05 Å beyond the sheet's outer plane of atoms, leaning from its nearest atom, with 1 S at 1.35 Å. A site of W is empty, and around it S–S is 2.95, 3.11 (×2), 3.14 (×2), 3.21 (×2), 3.27 and 3.30 Å, against 3.12 and 3.16 Å in the perfect sheet."}]}], "lowest_neutral_shapes_of_the_search": [{"method": "r²SCAN+rVV10, roughly, in the small cell", "above_the_lowest_eV": 0.0, "net_spin_μB": 1, "structure": "One H lies 1.47 Å along the normal and 0.76 Å sideways from a site of W, with 1 S at 1.36 Å. From it, that site's other neighbours are 5 S at 2.31, 2.43, 2.89, 3.87 and 3.97 Å."}, {"method": "r²SCAN+rVV10, roughly, in the small cell", "above_the_lowest_eV": 0.08, "net_spin_μB": 1, "structure": "One H lies 1.11 Å beyond the sheet's outer plane of atoms, leaning from its nearest atom, with 1 S at 1.35 Å. A site of W is empty, and around it S–S is 2.94, 3.11 (×2), 3.14, 3.18, 3.24, 3.26 (×2) and 3.38 Å, against 3.13 and 3.17 Å in the perfect sheet."}, {"method": "r²SCAN+rVV10, roughly, in the small cell", "above_the_lowest_eV": 0.64, "net_spin_μB": 1, "structure": "One S lies 0.43 Å along the normal and 1.20 Å sideways from a site of W, with 1 S at 2.05 Å and 2 W at 2.38 Å. From it, that site's other neighbours are 4 S at 2.95, 2.99, 3.12 and 3.37 Å. One H lies 1.11 Å beyond the sheet's outer plane of atoms, leaning from its nearest atom, with 1 S at 1.35 Å. A site of S is empty, and around it W–W is 3.36 Å, against 3.17 Å in the perfect sheet. The two sites are 2.40 Å apart."}, {"method": "r²SCAN+rVV10, roughly, in the small cell", "above_the_lowest_eV": 0.94, "net_spin_μB": 3, "structure": "One H lies 1.09 Å beyond the sheet's outer plane of atoms, leaning from its nearest atom, with 1 S at 1.35 Å. A site of W is empty, and around it S–S is 2.10, 2.95, 3.00 (×2), 3.04 (×2), 3.11, 3.23 and 3.30 Å, against 3.13 and 3.17 Å in the perfect sheet. Of the host's atoms, these have drawn together: S–S from 3.13 to 2.10 Å."}], "run_times": ["r²SCAN+rVV10 single point in our DFT code (48 atoms): 13 s on 4 vCPUs (AMD EPYC).", "r²SCAN+rVV10 rough relaxations of the search, up to eight in turn, in our DFT code, 21 runs (48 atoms): 50 to 1,314 s each on 4 vCPUs (AMD EPYC, Intel Xeon).", "relaxations with a learned potential, and not DFT (48 atoms): 8 s on one shared H100.", "relaxations with the learned potential PET-MAD, and not DFT (48 atoms): 158 s on 16 vCPUs (AMD EPYC).", "r²SCAN+rVV10 single point in our DFT code, 6 runs (108 atoms): 25 to 121 s each on 16 vCPUs (AMD EPYC).", "r²SCAN+rVV10 relaxation in our DFT code, 17 runs (108 atoms): 71 to 361 s each on 16 vCPUs (AMD EPYC, Intel Xeon).", "HSE06 single point in our DFT code (108 atoms): 15 s on one H200.", "HSE06 relaxation in our DFT code, 15 runs (108 atoms): 15 to 49 s each on one H200.", "HSE06 search for a lower electronic state in our DFT code, 4 runs (108 atoms): 37 to 56 s each on one H200.", "HSE06 search for a lower electronic state in our DFT code, 3 runs (108 atoms): 729 to 4,087 s each on 32 vCPUs (AMD EPYC, Intel Xeon).", "r²SCAN+rVV10 search for a lower electronic state in our DFT code, 8 runs (108 atoms): 257 to 1,800 s each on 16 vCPUs (AMD EPYC, Intel Xeon).", "screened hybrid single point in our DFT code (108 atoms): 26 s on one H100.", "screened hybrid single point with a search for a lower electronic state in our DFT code, 4 runs (108 atoms): 42 to 114 s each on one H200.", "rev-vdW-DF2 single point in our DFT code (108 atoms): 22 s on 16 vCPUs (AMD EPYC).", "rev-vdW-DF2 relaxation with a search for a lower electronic state in our DFT code, 4 runs (108 atoms): 94 to 265 s each on 16 vCPUs (AMD EPYC).", "r²SCAN+rVV10 spin–orbit single point in our DFT code (108 atoms): 12 s on one H200.", "r²SCAN+rVV10 spin–orbit single point with a search for a lower electronic state in our DFT code, 4 runs (108 atoms): 21 to 69 s each on one H200."]}